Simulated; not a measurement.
{"formula": "Cd4Te3Se", "space_group": "P-43m", "property": "core-level shift in X-ray photoemission", "of": {"line": "Te 3d", "reference": "NiTe₂, in space group 164"}, "method": {"name": "r²SCAN without spin–orbit coupling, with a core electron taken out of one atom in a supercell of 32 atoms, and the valence electrons relaxed (ΔSCF). Our own script subtracts the reference crystal's result", "program": "VASP 6.6.1, with our DFT code and pydefect 0.10.1 for a charged supercell's images", "known_error": "In our tests on 31 lines of mostly covalent crystals with a gap and no oxygen or halogen, it missed the measured shifts by 0.3 eV on average, usually too high, and by about 0.9 in diamond, AlN and ZnS, while in ionic oxides most shifts were about 1 eV too high."}, "notes": ["The hole leaves the supercell charged. The screening part includes a correction of +0.28 eV for its periodic images, with the electrons' permittivity of 7.3 that our DFT code gives in r²SCAN.", "Counted from the valence band's top, as the known error's measurements of such crystals are too, a shift tells as much of that top as of the atom's charge. Counted from the Fermi level, as most spectra are, the line would lie higher by up to that top's real distance from the conduction band. The top is r²SCAN's, whose error differs between kinds of state, so a small shift between two crystals with unlike tops may be the functional's.", "If the valence band's top is mainly of the p states of Te, spin–orbit coupling would raise it, and the shift with it, by tenths of an eV.", "A positive shift is a higher binding energy than the reference's. The initial-state part is from the level's depth in the ground state, and the screening part is positive where the hole is screened less well than in the reference. Satellites, vibrations and surfaces are left out.", "The level's depth is from the crystal's own cell, and the screening part from two runs of the supercell with the same settings, with the hole and without. There the hole's atom is a species of its own, and the others may have softer PAW files.", "The reference was calculated at its measured structure.", "The remaining notes are on the crystal's structure and ground state.", "Without spin–orbit coupling, a narrow gap in r²SCAN+rVV10 of a compound of Sb, Te, Hg or Tl can be too wide as well as too narrow.", "With spin–orbit coupling a gap in r²SCAN+rVV10 is usually too narrow, so it needn't be nearer the real one than the gap without."], "values": {"binding_energy_from_the_valence_band_top_eV": 571.94, "binding_energy_shift_eV": -0.68, "initial_state_part_eV": -1.62, "screening_part_eV": 0.94, "counted_from": "the valence band's top", "reference_counted_from": "the Fermi level"}, "structure": {"cell": {"a": 6.414}, "sites": [["Cd", "4e", 0.2409, 0.2409, 0.2409], ["Te", "3c", 0, 0.5, 0.5], ["Se", "1a", 0, 0, 0]], "relaxed_in": "r²SCAN+rVV10", "starting_structure": "an ordered model of a disordered alloy, made by putting other elements into a structure from the Materials Project or the Crystallography Open Database and relaxing it with the learned potential PET-OMat"}, "ground_state": {"method": "r²SCAN+rVV10", "program": "our DFT code", "energy_above_hull_meV_per_atom": 11, "magnetic_order": "none"}, "run_times": {"this_property": ["Our DFT code, r²SCAN DFPT permittivity and Born charges with their ground state (8 atoms, 128 k-points, 432-point k-mesh for the density and further k-points of its own for the field's response): 1.9 min on 16 vCPUs (AMD EPYC).", "pydefect, image-charge correction: 2 s on 4 vCPUs (AMD EPYC).", "Its runs, timed or not, include those on its reference."]}}